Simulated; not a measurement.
{"formula": "Ga7BN8", "space_group": "Cm", "property": "point defect", "of": {"defect": "Si on B's site"}, "method": {"name": "r²SCAN supercell at one k-point, searched from several starting structures in PBEsol, corrected for its size, and set against HSE06's band edges, with the energies of the states that are stable or nearly so from a larger supercell of 128 atoms", "program": "VASP 6.6.1, with our DFT code for the band edges and the permittivity, and pydefect 0.10.1 for the correction", "known_error": "Twenty donors' levels were 0.15 eV from measured ones on average, but the seven deeper than 0.1 eV were 0.4 off and the worst 1.4; formation energies were 0.5 eV off for Schottky and Frenkel pairs, nearly all in halides, and a like calculation of neutral oxygen vacancies was 0.8 eV off; those tests had no larger supercell."}, "notes": ["Charges from +1 to −1 were calculated, in a supercell of 64 atoms whose images lie 9.6 Å apart. There, at one mean-value k-point, away from Γ, VASP relaxed eleven defect structures with PBEsol, and then, with r²SCAN, the best at each charge that the defect held. A relaxation stops, often at its first step in the second functional, once it is predicted to gain under 4 meV more in the first or 8 meV in the second, and that gain is counted. One that runs out of steps may have up to 50 meV left. The size correction (after Kumagai and Oba) uses a static permittivity of 10.2 to 10.7 by axis.", "The remaining notes are on the crystal's structure and ground state.", "The gap in r²SCAN is typically 20 to 30% too narrow, by our tests."], "caution": "Some of these results are doubtful; see the notes after them.", "values": {"host_band_gap_eV": 3.4, "stable_charges": [1, 0], "transition_levels": [{"charges": "+1/0", "above_valence_band_eV": 3.37, "below_conduction_band_eV": 0.03, "kind": "shallow donor"}], "formation_energy_with_fermi_level_at_valence_band_top_eV": {"+1": -4.0, "0": -0.63}, "formation_energy_with_fermi_level_in_mid_gap_eV": -2.3, "growth_for_these_energies": {"favours_the_defect": "most", "chemical_potentials_from_elements_at_0_K_eV": {"Si": -1.25, "B": -1.45}, "in_equilibrium_with": ["the phases into which the crystal would decompose, in its place", "elemental Ga", "solid GaN from the Materials Project", "solid Si₃N₄ from the Materials Project"]}}, "structure": {"cell": {"a": 10.127, "b": 6.215, "c": 7.377, "beta": 133.1}, "sites": [["Ga", "2a", 0, 0, 0], ["Ga", "2a", 0.0972, 0, 0.6761], ["Ga", "2a", 0.5184, 0, 0.0025], ["Ga", "4b", 0.2661, 0.2506, 0.5136], ["Ga", "4b", 0.3446, 0.2446, 0.1737], ["B", "2a", 0.5934, 0, 0.6744], ["N", "2a", 0.3287, 0, 0.0038], ["N", "2a", 0.4301, 0, 0.6711], ["N", "2a", 0.792, 0, 0.9683], ["N", "2a", 0.9101, 0, 0.6752], ["N", "4b", 0.0777, 0.2775, 0.5267], ["N", "4b", 0.1548, 0.2452, 0.1754]], "relaxed_in": "r²SCAN", "starting_structure": "an ordered model of a disordered alloy, made by putting other elements into a structure from the Materials Project or the Crystallography Open Database and relaxing it with the learned potential PET-OMat"}, "ground_state": {"method": "r²SCAN", "program": "our DFT code", "energy_above_hull_meV_per_atom": 136, "magnetic_order": "none"}, "notes_on_the_results": {"notes": ["Its formation energy is below zero at every Fermi level, so either the crystal takes up this defect in bulk, or a competing phase that would limit it isn't listed.", "Aligned by the mean electrostatic potential, HSE06's valence-band top lies 0.57 eV below r²SCAN's, and its conduction-band bottom 0.30 eV above r²SCAN's, whose gap is 2.53 eV with the supercell's settings. Unless it is said below, a deep level stays put while those edges move, so its depth changes by that edge's shift.", "With r²SCAN, VASP also relaxed the states that are stable or nearly so in a larger supercell, of 128 atoms whose images lie 11.9 Å apart, and corrected them likewise. That changed their energies by +0.03 eV at +1, +0.02 eV at 0 and +0.51 eV at −1. The results include those changes, while the structures and any other state's energy are the first cell's. Counting from the valence-band top, the first cell alone gave (+1/0) shallow, about 0.029 eV from the conduction-band bottom by a hydrogen-like model.", "The level (+1/0) is shallow: no deeper state of its electron was found by a search that began in PBEsol, and a hydrogen-like model with a calculated band mass of 0.23 free-electron masses binds it by roughly 0.029 eV.", "At a charge of +1, it has 4 N at 1.79 Å, where B had 4 N at 1.64 to 1.70 Å.", "These energies put the crystal 136 meV per atom above its competing phases of other formulas, so it is taken as level with them, which narrows the chemical potentials' range or fixes them.", "With the Fermi level at the valence-band top, the formation energy is 3.41 eV at a charge of −1. By these runs that charge is never stable, and in a larger cell the defect may not keep it.", "N₂ is taken as no richer than at 1000 K and 1 bar, and all else is at 0 K. No growth is in equilibrium with so unstable a crystal. Its own atoms' chemical potentials are on average 0.14 eV higher than those that are used, and one element's may be several times that, which would shift the formation energies, but not the levels.", "At a charge of −1 the larger supercell changed the energy by far more than is usual, so the two cells may have relaxed to different structures, and the energies and levels there are less sure. Only the nearest neighbours are listed, so longer bonds may be left out. HSE06 often makes so wide a gap too narrow, by a few tenths of an eV or, in the widest, by over 2 eV, so levels may lie further from one edge or both than is given, and one just inside the true gap may be missed. The edges' error also passes into the formation energies of charged states, and of those with a shallow or localised carrier."]}, "run_times": {"this_property": ["Our DFT code, r²SCAN single point (16 atoms, 63 k-points): 9 s on 4 vCPUs (AMD EPYC 9R45).", "Our DFT code, HSE06 single point with band energies (16 atoms, 63 k-points, bands at 2 k-points): 90 s on 16 vCPUs (AMD EPYC).", "Our DFT code, r²SCAN single point with band energies (16 atoms, 108 k-points, bands at 4 k-points): 35 s on 4 vCPUs (Intel Xeon).", "Our DFT code, r²SCAN DFPT Γ-point phonons, permittivity and Born charges with their ground state (16 atoms, 100 k-points, further k-points of its own for the field's response): 64 s on 16 vCPUs (AMD EPYC).", "pydefect, finite-size charge corrections, 15 runs: 2 to 3 s each on 4 vCPUs, summing to 31 s.", "Its runs, timed or not, include those on the perfect crystal, and any on an element, but not those behind its hull of competing phases."]}}